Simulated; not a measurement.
{"formula": "BaSnO3", "space_group": "Pm-3m", "property": "vacancy", "of": {"defect": "O vacancy", "charge": 0}, "method": {"name": "r²SCAN supercell, relaxed in a fixed cell", "program": "dft", "known_error": "In 25 pure metals the vacancy's energy was 0.3 eV from the measured one on average and up to 1.1 eV off, and O's in twelve oxides 0.8 eV and up to 1.9; no alloy or metallic compound was checked, and of magnetic compounds only two oxides, whose O vacancies were 0.3 and 0.9 eV too high."}, "notes": ["It is in a supercell of 60 atoms that repeats every 10.1 Å.", "In the compound the chemical potential of O is at most its element's, and wherever it is lower, the vacancy costs less by as much.", "Only the neutral defect was calculated, though in a crystal with a gap a charged one may cost less.", "The values leave out spin–orbit coupling.", "The remaining notes are on the crystal's structure and ground state.", "The gap of an oxide of Zn, Cd, In or tetravalent Sn in r²SCAN is often half the real one."], "structure": {"cell": {"a": 4.131}, "sites": [["Ba", "1a", 0, 0, 0], ["Sn", "1b", 0.5, 0.5, 0.5], ["O", "3c", 0, 0.5, 0.5]], "relaxed_in": "r²SCAN", "starting_structure": "a measured one from the Crystallography Open Database"}, "values": {"formation_energy_with_its_atom_put_in_its_element_eV": 4.41, "the_same_with_no_atom_moved_eV": 4.45, "element_as": "O₂ molecules", "change_of_net_moment_muB": 0.0}, "ground_state": {"method": "r²SCAN", "program": "dft", "energy_above_hull_meV_per_atom": 0, "magnetic_order": "none"}, "notes_on_the_results": {"notes": ["Relaxing moves the nearest atoms: 2 Sn by 0.08 Å inwards on average.", "The crystal's gap in r²SCAN is 1.56 eV, and the vacancy leaves 2.0 electrons in levels about 0.2 eV under the conduction band. In so small a cell, the vacancy's energy can lie 0.5 eV from a lone one's.", "A learned potential (PET-OMat) gave DFT its first guess, and found no other low minimum by pushing the atoms around this vacancy."]}, "run_times": {"this_property": ["The learned potential PET-OMat, relaxations of a supercell with a vacancy (59 atoms, 1 defect position): 28 s on 16 vCPUs (AMD EPYC).", "r²SCAN relaxation in a fixed cell, 2 runs (8 k-points, 5 steps): 49 s (59 atoms) and 1.8 min (60 atoms) on 16 vCPUs.", "r²SCAN single point, 4 runs (59 atoms): from 10 s (8 k-points) to 53 s (8 k-points, spin-polarised) on 16 vCPUs (AMD EPYC), summing to 2.0 min.", "r²SCAN single point, 2 runs (5 atoms): 3 s (96 k-points) and 4 s (324 k-points) on 4 vCPUs (AMD EPYC).", "Together these used 83 vCPU-minutes.", "Its runs, timed or not, include those on the perfect crystal, but not any shared ones behind its element's energy."]}}